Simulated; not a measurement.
{"formula": "YScAg2Sn2", "space_group": "P3m1", "property": "surface energy and work function", "of": {"face": "(1 0 -1 2)", "terminations": ["Sn, with YScAg at 0.63 Å beneath it as cut", "Ag, with Sn at 0.44 Å beneath it as cut"]}, "method": {"name": "r²SCAN on a slab", "program": "dft", "known_error": "In our r²SCAN tests, work functions were 0.2 eV too low on average and up to 0.7 (37 faces of 16 crystals), and five elements' mean surface energies within 21% of measurement; compounds' are untested."}, "notes": ["The surface stress is rough: in our test on one face of a metal, it went from 0.8 to 1.9 N/m with the mesh and the thickness.", "The slab's two sides differ, so its energy and stress are their means, and any pair of numbers is in the order of the terminations.", "The slab is bare and stoichiometric. A learned potential (PET-OMat) chose its cut and starting positions, from which r²SCAN relaxed it, with its middle held. A reconstruction may have been missed, and no other thickness was tried.", "The values leave out spin–orbit coupling."], "caution": "Some of these results are doubtful; see the notes after them.", "values": {"mean_surface_energy_J_per_m2": 1.1, "work_function_eV": [4.23, 3.98], "mean_tensile_surface_stress_averaged_over_directions_N_per_m": 1.1, "outer_atoms_move_out_from_slab_middle_A": [{"Sn": 0.05}, {"Ag": -0.68}]}, "structure": {"cell": {"a": 4.644, "c": 7.275}, "sites": [["Y", "1a", 0, 0, 0], ["Sc", "1a", 0, 0, 0.4987], ["Ag", "1b", "1/3", "2/3", 0.3241], ["Ag", "1c", "2/3", "1/3", 0.8088], ["Sn", "1b", "1/3", "2/3", 0.7123], ["Sn", "1c", "2/3", "1/3", 0.2271]], "relaxed_in": "r²SCAN", "starting_structure": "a calculated one from the Open Quantum Materials Database", "slab": {"atoms": 30, "thickness_A": 13.5, "surface_cell": {"a": 4.64, "b": 10.85, "gamma": 90.0}}}, "ground_state": {"method": "r²SCAN", "program": "dft", "energy_above_hull_meV_per_atom": 4, "magnetic_order": "none"}, "notes_on_the_results": {"notes": ["Relaxing forms new Ag–Sn bonds of 3.08 Å in place of severed ones.", "It moves Ag atoms by up to 1.1 Å, so the values are of a face that has rearranged, and may no longer end as it was cut.", "The cut breaks 7.9 Ag–Sn (2.77 to 3.04 Å), 7.9 Sc–Sn (3.10 to 3.33 Å), 7.9 Y–Ag (3.02 to 3.57 Å), 4.0 Sc–Ag (2.97 to 3.50 Å), 4.0 Y–Sc (3.63 to 3.65 Å) and 4.0 Y–Sn (3.15 to 3.40 Å) bonds per nm², for the two new faces together.", "Another cut of this face gives 1.13 J/m², as the mean of its two sides."]}, "run_times": {"this_property": ["The learned potential PET-OMat, first guess at the structure, which DFT may not use (6 atoms): 8 s on 4 vCPUs (Intel Xeon).", "The learned potential PET-OMat, screening and relaxations of candidate slabs, 3 runs (at most 112 atoms): from 37 s (1 face) to 2.9 min (12 faces) on 16 vCPUs (AMD EPYC), summing to 4.7 min.", "r²SCAN relaxation in a fixed cell, 6 runs (cell with vacuum): from 14 s (12 atoms, 64 k-points, 5 steps) to 6.5 min (60 atoms, 16 k-points, 7 steps) on 16 vCPUs, summing to 12 min.", "r²SCAN single point, 7 runs: from 36 s (24 atoms, 96 k-points, cell with vacuum) to 2.4 min (24 atoms, 84 k-points, cell with vacuum) on 16 vCPUs, summing to 9.2 min.", "r²SCAN single point, 4 runs: from 21 s (6 atoms, 1,296 k-points) to 1.7 min (6 atoms, 1,632 k-points) on 4 vCPUs (AMD EPYC), summing to 4.2 min.", "Together these used 7.2 vCPU-hours.", "These runs were for 6 cuts of its faces together."]}}